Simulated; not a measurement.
{"formula": "Ta2RhS6", "space_group": "C2/m", "property": "one free layer's structure and bands, and the energy to peel it off the crystal", "method": {"name": "r²SCAN+rVV10", "program": "dft", "known_error": "In our tests its exfoliation energies lay within the wide scatter of measurements for three crystals and 35% under the one measurement for a fourth, and of gapless layers only graphene has been compared, whose work function it put 0.3 eV too low."}, "notes": ["The layer's values leave out spin–orbit coupling.", "The shortest contact between the crystal's layers is S–S.", "The layer was relaxed with about 14 Å of vacuum between its images, keeping its symmetry, and wasn't tested for distortions or unstable vibrations. Its cell is converged to about 0.3% by its stress, with any steps made between relaxations in fixed cells.", "The space group and the ground state are the bulk crystal's, as are the sizes of the errors in the later notes, though their warnings about the method hold for the layer too."], "values": {"exfoliation_energy_meV_per_Å2": 22.9, "exfoliation_energy_meV_per_atom": 74, "layer_band_gap_eV": 0.0, "layer_states_at_fermi_level_per_eV_per_atom": 0.21, "layer_work_function_eV": 6.14, "layer_magnetic_order": "none", "layer_thickness_between_outermost_nuclei_Å": 3.65, "layer_strain_when_freed_percent": {"least": -0.3, "greatest": 0.0}, "layer_spacing_in_the_crystal_Å": 5.93, "shortest_contact_between_layers_Å": 3.38}, "structure": {"free_layer": {"layer_group_in_its_standard_setting": "c2/m11", "cell": {"a": 3.211, "b": 9.203, "gamma": 100.05}, "columns": ["element", "x", "y", "height_Å"], "atoms": [["Rh", 0.0, 0.0, 0.0], ["Ta", 0.3499, 0.6997, -0.456], ["Ta", 0.6501, 0.3003, 0.456], ["S", 0.9207, 0.8415, -1.824], ["S", 0.757, 0.514, -1.297], ["S", 0.1066, 0.2133, -1.274], ["S", 0.8934, 0.7867, 1.274], ["S", 0.243, 0.486, 1.297], ["S", 0.0793, 0.1585, 1.824]], "relaxed_in": "r²SCAN+rVV10"}, "bulk_crystal": {"cell": {"a": 12.036, "b": 3.21, "c": 9.996, "beta": 116.43}, "sites": [["Rh", "2a", 0, 0, 0], ["Ta", "4i", 0.3167, 0, 0.7078], ["S", "4i", 0.0103, 0, 0.2372], ["S", "4i", 0.2147, 0, 0.125], ["S", "4i", 0.3397, 0, 0.4603]], "relaxed_in": "r²SCAN+rVV10", "starting_structure": "a calculated one from the Alexandria database"}}, "ground_state": {"method": "r²SCAN+rVV10", "program": "dft", "energy_above_hull_meV_per_atom": 63, "magnetic_order": "none"}, "run_times": {"this_property": ["r²SCAN+rVV10 single point, 13 runs (9 atoms): from 9 s (102 k-points, cell with vacuum) to 49 s (1,122 k-points) on 16 vCPUs, summing to 4.6 min.", "r²SCAN+rVV10 relaxation in a fixed cell, 4 runs (9 atoms, 102 k-points, cell with vacuum): from 11 s (4 steps) to 22 s (5 steps) on 16 vCPUs (AMD EPYC), summing to 63 s.", "r²SCAN+rVV10 single point with band energies (9 atoms, 102 k-points, bands at 164 k-points, cell with vacuum): 14 s on 16 vCPUs (AMD EPYC).", "Together these used 95 vCPU-minutes."]}}